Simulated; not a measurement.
{"formula": "Cu5PSe4Cl2", "space_group": "Amm2", "property": "effective masses", "method": {"name": "r²SCAN without spin–orbit coupling or phonons, as the bare bands' conductivity masses, averaged over each edge's carriers at 300 K", "program": "The DFT code and BoltzTraP2 26.3.1"}, "notes": ["A carrier's mass is the harmonic mean over directions.", "The distance to the next band is the least at one k-point, among the states within 0.1 eV of the edge.", "Coordinates of k are in the reciprocal axes of the conventional cell.", "The remaining notes are on the crystal's structure and ground state.", "r²SCAN binds monovalent Cu in halides too weakly against divalent Cu and the metal, by 0.3 to 0.5 eV for each Cu atom in our tests against measurement. So it makes the real CuCl, CuBr and CuI unstable, and halides with less Cu too stable.", "r²SCAN puts Cu's and Ag's filled d levels too high, so such a compound's gap is typically 0.6 to 1.1 eV too narrow, and can close."], "caution": "Some of these results are doubtful; see the notes after them.", "structure": {"cell": {"a": 7.15, "b": 10.942, "c": 5.923}, "sites": [["Cu", "2a", 0, 0, 0], ["Cu", "8f", 0.2859, 0.1734, 0.4778], ["P", "2b", 0.5, 0, 0.9218], ["Se", "4c", 0.2399, 0, 0.713], ["Se", "4e", 0.5, 0.1728, 0.1371], ["Cl", "4d", 0, 0.1642, 0.2653]], "relaxed_in": "r²SCAN", "starting_structure": "a calculated one from the Alexandria database"}, "values": {"electron_mass_mₑ": 0.26, "electron_masses_by_direction_mₑ": {"along b": 0.2, "along a": 0.26, "along c": 0.35}, "electron_density_of_states_mass_mₑ": 0.24, "effective_density_of_conduction_states_at_300_K_per_cm3": 2.9e+18, "conduction_bottom_at": "Γ", "distance_to_the_next_conduction_band_eV": 0.99, "hole_mass_mₑ": 1.5, "hole_masses_by_direction_mₑ": {"along b": 0.74, "along c": 2.4, "along a": 6.5}, "hole_density_of_states_mass_mₑ": 4.1, "effective_density_of_valence_states_at_300_K_per_cm3": 2.1e+20, "valence_top_at": "zone-boundary point k = (0, 1, 0)", "distance_to_the_next_valence_band_eV": 0.06}, "ground_state": {"method": "r²SCAN", "program": "dft", "energy_above_hull_meV_per_atom": 57, "magnetic_order": "none"}, "notes_on_the_results": {"notes": ["The gap of these bands, 0.92 eV, is well under HSE06's with spin–orbit coupling, 1.84, so a light band's mass is probably too light."], "on_the_method": {"known_error": "These bands' gap is far from HSE06's, which our tests don't cover, and a light band's mass can then be off by a factor of two or more."}}, "run_times": {"this_property": ["r²SCAN single point with band energies (12 atoms, 120 k-points, bands at 51 k-points): 48 s on 4 vCPUs (Intel Xeon).", "r²SCAN single point with band energies, 5 runs (12 atoms, 120 k-points): from 16 s (bands at 115 k-points) to 2.4 min (bands at 320 k-points) on 16 vCPUs (Intel Xeon), summing to 5.7 min.", "BoltzTraP2, band interpolation and Boltzmann transport (12 atoms, 5 bands, 667 irreducible k-points): 23 s on 4 vCPUs (AMD EPYC).", "Together these used 96 vCPU-minutes."]}}